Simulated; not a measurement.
{"material": "amorphous In₀.₇Ti₀.₃O₁.₆₅ on 4H-SiC", "family": "amorphous insulators on GaN and silicon carbide", "design": {"channel": "4H-SiC", "host": "In", "guest": "Ti", "share": 0.3, "nitrogen": 0}, "what": "one periodic stack of amorphous In₀.₇Ti₀.₃O₁.₆₅ and 4H-SiC(0001), with two interfaces", "formula": "In28Ti12C120H24O78Si120", "method": "Quenched from the melt with the learned potential PET-MAD, and partly relaxed in r²SCAN with the channel's inner planes held. The barriers use this stack's line-up, HSE06 edges for the channel, and dielectric-dependent PBE0 edges for the vibrating glass. The channel is two mirrored halves, whose backs are capped with hydrogen and face each other across a gap.", "check_against_measurements": {"summary": "Barriers for holes were compared with 18 photoemission values from three groups, mostly of simple oxides on GaN. A change of insulator within one group's values was 0.63 eV off, against 1.03 eV for predicting no change, but among the metal oxides alone it was hardly better than predicting no change. Barriers for electrons failed the same check (1.6 eV off, no better than no change), and oxynitrides, the interface's own dipole and the other properties are unchecked.", "properties": {"barrier for holes": {"bar": "missed, with an error in a change of 0.63 eV, where 0.5 was allowed and predicting no change gives 1.03", "least_change_taken_as_resolved": "0.65 eV"}}, "failed": {"barrier for electrons": "an error in a change of 1.63 eV, against a bar of 0.50 and 1.60 for predicting no change"}}, "known_limit": "Against 12 measured cases on GaN and SiC, ten of this method's conduction edges were within about 0.8 eV, as often high as low. MgO's was about 3 eV too low, and that of an oxide of Al and Ti 1.5 eV too high. So a change in the barrier for electrons between insulators was no better than predicting none.", "caveats": ["By our own rule, a cell is partly crystallised if its cations' strongest Bragg peak is over half a perfect crystal's. Glassy ones have 0.15 to 0.4 of it, and some lie between.", "The hybrid's gaps of these glasses can miss those of real films by about 2 eV either way. Silica's is 9.9 eV against a measured 8.9 (Afanas'ev and Stesmans, 2000), and MgO's barriers on GaN are 2.3 eV for holes and 0.1 for electrons, against a measured 1.2 and 2.8 (Supardan and colleagues, 2019)."], "quench_ps": 13.8, "partly_crystallised": false, "strongest_bragg_peak_of_the_cations": 0.453, "barriers_ev": {"electrons": -1.777, "holes": 2.272}, "r2scan_gap_at_one_k_point_ev": 0.863, "largest_force_left_ev_angstrom": 0.047, "structure_from_learned_potential": {"lattice_angstrom": [[9.228, 5.328, 0.0], [-9.228, 5.328, 0.0], [0.0, 0.0, 46.201]], "sites_fractional": [["Si", 0.9981, 0.5053, 0.593], ["Si", 0.1636, 0.8359, 0.5945], ["Si", 0.9948, 0.9998, 0.5938], ["Si", 0.163, 0.3355, 0.5941], ["Si", 0.3306, 0.6715, 0.5936], ["Si", 0.3268, 0.1673, 0.5938], ["Si", 0.4955, 0.5015, 0.5923], ["Si", 0.6615, 0.8339, 0.5922], ["Si", 0.4996, 0.0037, 0.5922], ["Si", 0.6645, 0.3347, 0.5941], ["Si", 0.8266, 0.6676, 0.5932], ["Si", 0.8282, 0.166, 0.5934], ["C", 0.1648, 0.6711, 0.5796], ["C", 0.3295, 0.0017, 0.58], ["C", 0.1612, 0.1674, 0.58], ["C", 0.3288, 0.5019, 0.5798], ["C", 0.4969, 0.835, 0.5789], ["C", 0.4964, 0.3332, 0.5803], ["C", 0.6619, 0.6674, 0.5788], ["C", 0.83, 0.0007, 0.5796], ["C", 0.6659, 0.1702, 0.5791], ["C", 0.8291, 0.5017, 0.5797], ["C", 0.9967, 0.8341, 0.5803], ["C", 0.9963, 0.3345, 0.5802], ["Si", 0.1665, 0.6678, 0.539], ["Si", 0.3323, 0.0001, 0.5391], ["Si", 0.1656, 0.1667, 0.5391], ["Si", 0.3322, 0.5003, 0.5389], ["Si", 0.4993, 0.8333, 0.5385], ["Si", 0.4995, 0.3329, 0.5391], ["Si", 0.6659, 0.6667, 0.5384], ["Si", 0.8329, 0.0003, 0.5388], ["Si", 0.6669, 0.1677, 0.5387], ["Si", 0.8324, 0.5001, 0.539], ["Si", 0.9998, 0.8334, 0.5391], ["Si", 0.9993, 0.3333, 0.5392], ["C", 0.1667, 0.5, 0.5251], ["C", 0.3333, 0.8333, 0.5251], ["C", 0.1667, 1.0, 0.5251], ["C", 0.3333, 0.3333, 0.5251], ["C", 0.5, 0.6667, 0.5251], ["C", 0.5, 0.1667, 0.5251], ["C", 0.6667, 0.5, 0.5251], ["C", 0.8333, 0.8333, 0.5251], ["C", 0.6667, 1.0, 0.5251], ["C", 0.8333, 0.3333, 0.5251], ["C", 0.0, 0.6667, 0.5251], ["C", 0.0, 0.1667, 0.5251], ["Si", 0.1667, 0.5, 0.4842], ["Si", 0.3333, 0.8333, 0.4842], ["Si", 0.1667, 1.0, 0.4842], ["Si", 0.3333, 0.3333, 0.4842], ["Si", 0.5, 0.6667, 0.4842], ["Si", 0.5, 0.1667, 0.4842], ["Si", 0.6667, 0.5, 0.4842], ["Si", 0.8333, 0.8333, 0.4842], ["Si", 0.6667, 1.0, 0.4842], ["Si", 0.8333, 0.3333, 0.4842], ["Si", 0.0, 0.6667, 0.4842], ["Si", 0.0, 0.1667, 0.4842], ["C", 0.1667, 0.6667, 0.4705], ["C", 0.3333, 0.0, 0.4705], ["C", 0.1667, 0.1667, 0.4705], ["C", 0.3333, 0.5, 0.4705], ["C", 0.5, 0.8333, 0.4705], ["C", 0.5, 0.3333, 0.4705], ["C", 0.6667, 0.6667, 0.4705], ["C", 0.8333, 0.0, 0.4705], ["C", 0.6667, 0.1667, 0.4705], ["C", 0.8333, 0.5, 0.4705], ["C", 0.0, 0.8333, 0.4705], ["C", 0.0, 0.3333, 0.4705], ["Si", 0.1667, 0.6667, 0.4296], ["Si", 0.3333, 0.0, 0.4296], ["Si", 0.1667, 0.1667, 0.4296], ["Si", 0.3333, 0.5, 0.4296], ["Si", 0.5, 0.8333, 0.4296], ["Si", 0.5, 0.3333, 0.4296], ["Si", 0.6667, 0.6667, 0.4296], ["Si", 0.8333, 0.0, 0.4296], ["Si", 0.6667, 0.1667, 0.4296], ["Si", 0.8333, 0.5, 0.4296], ["Si", 0.0, 0.8333, 0.4296], ["Si", 0.0, 0.3333, 0.4296], ["C", 1.0, 0.5, 0.4161], ["C", 0.1667, 0.8333, 0.4161], ["C", 0.0, 0.0, 0.4161], ["C", 0.1667, 0.3333, 0.4161], ["C", 0.3333, 0.6667, 0.4161], ["C", 0.3333, 0.1667, 0.4161], ["C", 0.5, 0.5, 0.4161], ["C", 0.6667, 0.8333, 0.4161], ["C", 0.5, 1.0, 0.4161], ["C", 0.6667, 0.3333, 0.4161], ["C", 0.8333, 0.6667, 0.4161], ["C", 0.8333, 0.1667, 0.4161], ["Si", 1.0, 0.5, 0.3752], ["Si", 0.1667, 0.8333, 0.3752], ["Si", 0.0, 0.0, 0.3752], ["Si", 0.1667, 0.3333, 0.3752], ["Si", 0.3333, 0.6667, 0.3752], ["Si", 0.3333, 0.1667, 0.3752], ["Si", 0.5, 0.5, 0.3752], ["Si", 0.6667, 0.8333, 0.3752], ["Si", 0.5, 1.0, 0.3752], ["Si", 0.6667, 0.3333, 0.3752], ["Si", 0.8333, 0.6667, 0.3752], ["Si", 0.8333, 0.1667, 0.3752], ["C", 0.1667, 0.6667, 0.3615], ["C", 0.3333, 0.0, 0.3615], ["C", 0.1667, 0.1667, 0.3615], ["C", 0.3333, 0.5, 0.3615], ["C", 0.5, 0.8333, 0.3615], ["C", 0.5, 0.3333, 0.3615], ["C", 0.6667, 0.6667, 0.3615], ["C", 0.8333, 0.0, 0.3615], ["C", 0.6667, 0.1667, 0.3615], ["C", 0.8333, 0.5, 0.3615], ["C", 0.0, 0.8333, 0.3615], ["C", 0.0, 0.3333, 0.3615], ["H", 0.1667, 0.6667, 0.3383], ["H", 0.3333, 0.0, 0.3383], ["H", 0.1667, 0.1667, 0.3383], ["H", 0.3333, 0.5, 0.3383], ["H", 0.5, 0.8333, 0.3383], ["H", 0.5, 0.3333, 0.3383], ["H", 0.6667, 0.6667, 0.3383], ["H", 0.8333, 0.0, 0.3383], ["H", 0.6667, 0.1667, 0.3383], ["H", 0.8333, 0.5, 0.3383], ["H", 0.0, 0.8333, 0.3383], ["H", 0.0, 0.3333, 0.3383], ["Si", 0.0009, 0.5017, 0.9998], ["Si", 0.1683, 0.8362, 0.9995], ["Si", 0.0044, 0.9999, 0.0009], ["Si", 0.1684, 0.3324, 0.9987], ["Si", 0.3292, 0.6673, 0.0004], ["Si", 0.3332, 0.1699, 0.9985], ["Si", 0.4973, 0.5, 0.0003], ["Si", 0.6625, 0.8315, 0.0012], ["Si", 0.4999, 0.002, 0.9992], ["Si", 0.6669, 0.3345, 0.9997], ["Si", 0.8329, 0.6678, 0.9999], ["Si", 0.8334, 0.168, 0.0008], ["C", 0.164, 0.6674, 0.0139], ["C", 0.3339, 0.0033, 0.0128], ["C", 0.1681, 0.1681, 0.0139], ["C", 0.3319, 0.5, 0.0136], ["C", 0.4981, 0.8345, 0.0139], ["C", 0.5008, 0.3348, 0.0131], ["C", 0.6654, 0.6658, 0.0137], ["C", 0.8331, 0.0, 0.0134], ["C", 0.6673, 0.1687, 0.0135], ["C", 0.8334, 0.5007, 0.0134], ["C", 0.9996, 0.8318, 0.014], ["C", 0.0016, 0.3348, 0.0127], ["Si", 0.1659, 0.6668, 0.0544], ["Si", 0.3333, 0.0007, 0.0539], ["Si", 0.1674, 0.1672, 0.0543], ["Si", 0.3329, 0.4997, 0.0543], ["Si", 0.4994, 0.8337, 0.0544], ["Si", 0.5, 0.3333, 0.0541], ["Si", 0.6664, 0.6663, 0.0545], ["Si", 0.8333, 0.0001, 0.0544], ["Si", 0.6666, 0.167, 0.0543], ["Si", 0.8335, 0.5002, 0.0543], ["Si", 0.0001, 0.8328, 0.0545], ["Si", 0.0007, 0.3339, 0.0541], ["C", 0.1667, 0.5, 0.068], ["C", 0.3333, 0.8333, 0.068], ["C", 0.1667, 1.0, 0.068], ["C", 0.3333, 0.3333, 0.068], ["C", 0.5, 0.6667, 0.068], ["C", 0.5, 0.1667, 0.068], ["C", 0.6667, 0.5, 0.068], ["C", 0.8333, 0.8333, 0.068], ["C", 0.6667, 1.0, 0.068], ["C", 0.8333, 0.3333, 0.068], ["C", 0.0, 0.6667, 0.068], ["C", 0.0, 0.1667, 0.068], ["Si", 0.1667, 0.5, 0.109], ["Si", 0.3333, 0.8333, 0.109], ["Si", 0.1667, 1.0, 0.109], ["Si", 0.3333, 0.3333, 0.109], ["Si", 0.5, 0.6667, 0.109], ["Si", 0.5, 0.1667, 0.109], ["Si", 0.6667, 0.5, 0.109], ["Si", 0.8333, 0.8333, 0.109], ["Si", 0.6667, 1.0, 0.109], ["Si", 0.8333, 0.3333, 0.109], ["Si", 0.0, 0.6667, 0.109], ["Si", 0.0, 0.1667, 0.109], ["C", 0.1667, 0.6667, 0.1226], ["C", 0.3333, 0.0, 0.1226], ["C", 0.1667, 0.1667, 0.1226], ["C", 0.3333, 0.5, 0.1226], ["C", 0.5, 0.8333, 0.1226], ["C", 0.5, 0.3333, 0.1226], ["C", 0.6667, 0.6667, 0.1226], ["C", 0.8333, 0.0, 0.1226], ["C", 0.6667, 0.1667, 0.1226], ["C", 0.8333, 0.5, 0.1226], ["C", 0.0, 0.8333, 0.1226], ["C", 0.0, 0.3333, 0.1226], ["Si", 0.1667, 0.6667, 0.1635], ["Si", 0.3333, 0.0, 0.1635], ["Si", 0.1667, 0.1667, 0.1635], ["Si", 0.3333, 0.5, 0.1635], ["Si", 0.5, 0.8333, 0.1635], ["Si", 0.5, 0.3333, 0.1635], ["Si", 0.6667, 0.6667, 0.1635], ["Si", 0.8333, 0.0, 0.1635], ["Si", 0.6667, 0.1667, 0.1635], ["Si", 0.8333, 0.5, 0.1635], ["Si", 0.0, 0.8333, 0.1635], ["Si", 0.0, 0.3333, 0.1635], ["C", 1.0, 0.5, 0.177], ["C", 0.1667, 0.8333, 0.177], ["C", 0.0, 0.0, 0.177], ["C", 0.1667, 0.3333, 0.177], ["C", 0.3333, 0.6667, 0.177], ["C", 0.3333, 0.1667, 0.177], ["C", 0.5, 0.5, 0.177], ["C", 0.6667, 0.8333, 0.177], ["C", 0.5, 1.0, 0.177], ["C", 0.6667, 0.3333, 0.177], ["C", 0.8333, 0.6667, 0.177], ["C", 0.8333, 0.1667, 0.177], ["Si", 1.0, 0.5, 0.218], ["Si", 0.1667, 0.8333, 0.218], ["Si", 0.0, 0.0, 0.218], ["Si", 0.1667, 0.3333, 0.218], ["Si", 0.3333, 0.6667, 0.218], ["Si", 0.3333, 0.1667, 0.218], ["Si", 0.5, 0.5, 0.218], ["Si", 0.6667, 0.8333, 0.218], ["Si", 0.5, 1.0, 0.218], ["Si", 0.6667, 0.3333, 0.218], ["Si", 0.8333, 0.6667, 0.218], ["Si", 0.8333, 0.1667, 0.218], ["C", 0.1667, 0.6667, 0.2316], ["C", 0.3333, 0.0, 0.2316], ["C", 0.1667, 0.1667, 0.2316], ["C", 0.3333, 0.5, 0.2316], ["C", 0.5, 0.8333, 0.2316], ["C", 0.5, 0.3333, 0.2316], ["C", 0.6667, 0.6667, 0.2316], ["C", 0.8333, 0.0, 0.2316], ["C", 0.6667, 0.1667, 0.2316], ["C", 0.8333, 0.5, 0.2316], ["C", 0.0, 0.8333, 0.2316], ["C", 0.0, 0.3333, 0.2316], ["H", 0.1667, 0.6667, 0.2548], ["H", 0.3333, 0.0, 0.2548], ["H", 0.1667, 0.1667, 0.2548], ["H", 0.3333, 0.5, 0.2548], ["H", 0.5, 0.8333, 0.2548], ["H", 0.5, 0.3333, 0.2548], ["H", 0.6667, 0.6667, 0.2548], ["H", 0.8333, 0.0, 0.2548], ["H", 0.6667, 0.1667, 0.2548], ["H", 0.8333, 0.5, 0.2548], ["H", 0.0, 0.8333, 0.2548], ["H", 0.0, 0.3333, 0.2548], ["In", 0.248, 0.5733, 0.7643], ["O", 0.9264, 0.1245, 0.6777], ["Ti", 0.6658, 0.3917, 0.8177], ["Ti", 0.5809, 0.1987, 0.7067], ["O", 0.2759, 0.0934, 0.745], ["O", 0.7678, 0.2886, 0.6934], ["In", 0.5326, 0.799, 0.7121], ["In", 0.1247, 0.5349, 0.8305], ["In", 0.9761, 0.8093, 0.657], ["O", 0.061, 0.4324, 0.6807], ["O", 0.3745, 0.3623, 0.8546], ["O", 0.3959, 0.015, 0.8924], ["O", 0.5128, 0.014, 0.6267], ["O", 0.0739, 0.5166, 0.7343], ["O", 0.6461, 0.5204, 0.6732], ["O", 0.0107, 0.997, 0.9661], ["Ti", 0.4467, 0.5037, 0.8839], ["O", 0.7792, 0.824, 0.6738], ["O", 0.9293, 0.8835, 0.7476], ["O", 0.493, 0.5014, 0.9642], ["O", 0.1638, 0.8456, 0.6306], ["O", 0.6672, 0.3354, 0.6299], ["O", 0.1657, 0.3381, 0.6297], ["O", 0.674, 0.7769, 0.7953], ["O", 0.7479, 0.3371, 0.7904], ["O", 0.4465, 0.119, 0.6783], ["Ti", 0.1045, 0.6689, 0.7087], ["O", 0.2576, 0.7581, 0.8473], ["In", 0.8375, 0.3334, 0.938], ["O", 0.332, 0.6838, 0.6286], ["O", 0.9887, 0.9961, 0.6297], ["In", 0.4848, 0.3206, 0.6557], ["O", 0.9622, 0.164, 0.8584], ["Ti", 0.909, 0.4534, 0.7645], ["O", 0.8407, 0.5582, 0.7497], ["In", 0.5395, 0.0212, 0.9227], ["In", 0.4665, 0.665, 0.9397], ["O", 0.6203, 0.6309, 0.9076], ["In", 0.8631, 0.3536, 0.6534], ["O", 0.7273, 0.1937, 0.9051], ["In", 0.0157, 0.6892, 0.9401], ["O", 0.8677, 0.8059, 0.8663], ["O", 0.5495, 0.345, 0.72], ["In", 0.3361, 0.3101, 0.7283], ["O", 0.5055, 0.0119, 0.9648], ["In", 0.9694, 0.271, 0.7128], ["O", 0.9965, 0.5017, 0.9634], ["O", 0.4746, 0.964, 0.7926], ["O", 0.3355, 0.1914, 0.9634], ["In", 0.8329, 0.7934, 0.8218], ["O", 0.3183, 0.6664, 0.9659], ["O", 0.9438, 0.6528, 0.69], ["In", 0.4797, 0.8235, 0.8249], ["In", 0.7701, 0.1949, 0.8589], ["In", 0.0277, 0.0307, 0.879], ["O", 0.328, 0.4341, 0.762], ["In", 0.7332, 0.5634, 0.7139], ["O", 0.3733, 0.7608, 0.7418], ["In", 0.8433, 0.9912, 0.9462], ["O", 0.1773, 0.1588, 0.9103], ["O", 0.793, 0.5829, 0.8304], ["O", 0.0645, 0.5613, 0.7894], ["O", 0.81, 0.1455, 0.8112], ["O", 0.6311, 0.6755, 0.7313], ["In", 0.2601, 0.5219, 0.6601], ["In", 0.6705, 0.8277, 0.8818], ["In", 0.3443, 0.9385, 0.7551], ["O", 0.0989, 0.1776, 0.7264], ["O", 0.84, 0.5175, 0.9148], ["In", 0.3612, 0.4312, 0.8091], ["O", 0.9398, 0.4436, 0.8566], ["Ti", 0.7647, 0.9885, 0.6587], ["O", 0.8204, 0.1569, 0.6293], ["O", 0.5215, 0.8307, 0.9114], ["O", 0.6315, 0.9644, 0.8543], ["Ti", 0.0945, 0.9971, 0.7267], ["O", 0.6991, 0.9515, 0.7454], ["O", 0.6111, 0.2672, 0.85], ["O", 0.8342, 0.1675, 0.9645], ["O", 0.3154, 0.1723, 0.6293], ["O", 0.176, 0.3258, 0.9634], ["O", 0.8478, 0.9869, 0.904], ["O", 0.6609, 0.833, 0.6277], ["O", 0.2616, 0.7391, 0.6847], ["Ti", 0.2859, 0.2891, 0.9359], ["O", 0.1369, 0.347, 0.8144], ["Ti", 0.2361, 0.8744, 0.8733], ["O", 0.1996, 0.0133, 0.8587], ["In", 0.1334, 0.1623, 0.6591], ["O", 0.1454, 0.8228, 0.7322], ["O", 0.499, 0.6546, 0.858], ["In", 0.3616, 0.9046, 0.6559], ["O", 0.3372, 0.6189, 0.8078], ["O", 0.1713, 0.8401, 0.9645], ["O", 0.829, 0.6632, 0.964], ["O", 0.5172, 0.3839, 0.8008], ["O", 0.4751, 0.6496, 0.677], ["In", 0.6515, 0.495, 0.9368], ["In", 0.8863, 0.6009, 0.8721], ["O", 0.4976, 0.5066, 0.6278], ["Ti", 0.627, 0.6638, 0.6548], ["O", 0.1025, 0.9809, 0.6861], ["In", 0.4112, 0.2034, 0.8727], ["O", 0.319, 0.477, 0.9123], ["O", 0.6727, 0.3399, 0.9637], ["O", 0.0022, 0.5164, 0.6277], ["O", 0.6137, 0.9628, 0.6804], ["O", 0.082, 0.7562, 0.8962], ["O", 0.8123, 0.6753, 0.6283], ["O", 0.8677, 0.2677, 0.7509], ["O", 0.4719, 0.3461, 0.9092], ["In", 0.6833, 0.1066, 0.7737], ["O", 0.546, 0.0829, 0.7373], ["Ti", 0.7419, 0.8192, 0.7571], ["Ti", 0.9814, 0.1608, 0.8193], ["O", 0.9907, 0.0008, 0.8121], ["O", 0.6589, 0.8261, 0.9656], ["O", 0.3118, 0.3324, 0.6814]]}, "structure_after_r2scan": {"lattice_angstrom": [[9.228, 5.328, 0.0], [-9.228, 5.328, 0.0], [0.0, 0.0, 46.201]], "sites_fractional": [["Si", 0.001, 0.504, 0.5929], ["Si", 0.1659, 0.8343, 0.5938], ["Si", 0.9973, 0.9983, 0.5937], ["Si", 0.1664, 0.3348, 0.5941], ["Si", 0.3335, 0.6709, 0.5932], ["Si", 0.3302, 0.166, 0.5935], ["Si", 0.4987, 0.5007, 0.5923], ["Si", 0.6642, 0.8328, 0.5922], ["Si", 0.5024, 0.0027, 0.5922], ["Si", 0.6681, 0.3333, 0.5938], ["Si", 0.8293, 0.6662, 0.5929], ["Si", 0.831, 0.1642, 0.5932], ["C", 0.167, 0.6696, 0.5795], ["C", 0.3323, 0.0007, 0.58], ["C", 0.1639, 0.1664, 0.5803], ["C", 0.3317, 0.5013, 0.58], ["C", 0.4997, 0.8345, 0.5789], ["C", 0.4993, 0.3325, 0.5804], ["C", 0.6643, 0.6665, 0.5789], ["C", 0.8324, 0.9993, 0.5797], ["C", 0.6684, 0.1688, 0.5792], ["C", 0.8322, 0.5008, 0.5797], ["C", 0.9988, 0.833, 0.5802], ["C", 0.999, 0.3334, 0.5805], ["Si", 0.1667, 0.6674, 0.5388], ["Si", 0.3328, 0.9999, 0.5389], ["Si", 0.1659, 0.1665, 0.5391], ["Si", 0.3327, 0.5002, 0.5389], ["Si", 0.4998, 0.8332, 0.5385], ["Si", 0.5, 0.3328, 0.539], ["Si", 0.6661, 0.6665, 0.5384], ["Si", 0.8333, 1.0, 0.5387], ["Si", 0.6673, 0.1673, 0.5386], ["Si", 0.8329, 0.4999, 0.5389], ["Si", 1.0, 0.8332, 0.539], ["Si", 0.9997, 0.3331, 0.5391], ["C", 0.1667, 0.5, 0.5251], ["C", 0.3333, 0.8333, 0.5251], ["C", 0.1667, 1.0, 0.5251], ["C", 0.3333, 0.3333, 0.5251], ["C", 0.5, 0.6667, 0.5251], ["C", 0.5, 0.1667, 0.5251], ["C", 0.6667, 0.5, 0.5251], ["C", 0.8333, 0.8333, 0.5251], ["C", 0.6667, 1.0, 0.5251], ["C", 0.8333, 0.3333, 0.5251], ["C", 0.0, 0.6667, 0.5251], ["C", 0.0, 0.1667, 0.5251], ["Si", 0.1667, 0.5, 0.4842], ["Si", 0.3333, 0.8333, 0.4842], ["Si", 0.1667, 1.0, 0.4842], ["Si", 0.3333, 0.3333, 0.4842], ["Si", 0.5, 0.6667, 0.4842], ["Si", 0.5, 0.1667, 0.4842], ["Si", 0.6667, 0.5, 0.4842], ["Si", 0.8333, 0.8333, 0.4842], ["Si", 0.6667, 1.0, 0.4842], ["Si", 0.8333, 0.3333, 0.4842], ["Si", 0.0, 0.6667, 0.4842], ["Si", 0.0, 0.1667, 0.4842], ["C", 0.1667, 0.6667, 0.4705], ["C", 0.3333, 0.0, 0.4705], ["C", 0.1667, 0.1667, 0.4705], ["C", 0.3333, 0.5, 0.4705], ["C", 0.5, 0.8333, 0.4705], ["C", 0.5, 0.3333, 0.4705], ["C", 0.6667, 0.6667, 0.4705], ["C", 0.8333, 0.0, 0.4705], ["C", 0.6667, 0.1667, 0.4705], ["C", 0.8333, 0.5, 0.4705], ["C", 0.0, 0.8333, 0.4705], ["C", 0.0, 0.3333, 0.4705], ["Si", 0.1667, 0.6667, 0.4296], ["Si", 0.3333, 0.0, 0.4296], ["Si", 0.1667, 0.1667, 0.4296], ["Si", 0.3333, 0.5, 0.4296], ["Si", 0.5, 0.8333, 0.4296], ["Si", 0.5, 0.3333, 0.4296], ["Si", 0.6667, 0.6667, 0.4296], ["Si", 0.8333, 0.0, 0.4296], ["Si", 0.6667, 0.1667, 0.4296], ["Si", 0.8333, 0.5, 0.4296], ["Si", 0.0, 0.8333, 0.4296], ["Si", 0.0, 0.3333, 0.4296], ["C", 1.0, 0.5, 0.4161], ["C", 0.1667, 0.8333, 0.4161], ["C", 0.0, 0.0, 0.4161], ["C", 0.1667, 0.3333, 0.4161], ["C", 0.3333, 0.6667, 0.4161], ["C", 0.3333, 0.1667, 0.4161], ["C", 0.5, 0.5, 0.4161], ["C", 0.6667, 0.8333, 0.4161], ["C", 0.5, 1.0, 0.4161], ["C", 0.6667, 0.3333, 0.4161], ["C", 0.8333, 0.6667, 0.4161], ["C", 0.8333, 0.1667, 0.4161], ["Si", 1.0, 0.5, 0.3752], ["Si", 0.1667, 0.8333, 0.3752], ["Si", 0.0, 0.0, 0.3752], ["Si", 0.1667, 0.3333, 0.3752], ["Si", 0.3333, 0.6667, 0.3752], ["Si", 0.3333, 0.1667, 0.3752], ["Si", 0.5, 0.5, 0.3752], ["Si", 0.6667, 0.8333, 0.3752], ["Si", 0.5, 1.0, 0.3752], ["Si", 0.6667, 0.3333, 0.3752], ["Si", 0.8333, 0.6667, 0.3752], ["Si", 0.8333, 0.1667, 0.3752], ["C", 0.1667, 0.6667, 0.3615], ["C", 0.3333, 0.0, 0.3615], ["C", 0.1667, 0.1667, 0.3615], ["C", 0.3333, 0.5, 0.3615], ["C", 0.5, 0.8333, 0.3615], ["C", 0.5, 0.3333, 0.3615], ["C", 0.6667, 0.6667, 0.3615], ["C", 0.8333, 0.0, 0.3615], ["C", 0.6667, 0.1667, 0.3615], ["C", 0.8333, 0.5, 0.3615], ["C", 0.0, 0.8333, 0.3615], ["C", 0.0, 0.3333, 0.3615], ["H", 0.1667, 0.6667, 0.3383], ["H", 0.3333, 0.0, 0.3383], ["H", 0.1667, 0.1667, 0.3383], ["H", 0.3333, 0.5, 0.3383], ["H", 0.5, 0.8333, 0.3383], ["H", 0.5, 0.3333, 0.3383], ["H", 0.6667, 0.6667, 0.3383], ["H", 0.8333, 0.0, 0.3383], ["H", 0.6667, 0.1667, 0.3383], ["H", 0.8333, 0.5, 0.3383], ["H", 0.0, 0.8333, 0.3383], ["H", 0.0, 0.3333, 0.3383], ["Si", 0.0019, 0.4993, 0.0001], ["Si", 0.1693, 0.8345, 0.9996], ["Si", 0.0058, 0.998, 0.0009], ["Si", 0.1689, 0.3299, 0.9988], ["Si", 0.33, 0.6657, 0.0], ["Si", 0.3343, 0.1671, 0.9992], ["Si", 0.4982, 0.4975, 0.0004], ["Si", 0.6629, 0.8296, 0.0009], ["Si", 0.5006, 0.9999, 0.9993], ["Si", 0.6682, 0.3318, 1.0], ["Si", 0.834, 0.6661, 0.9999], ["Si", 0.834, 0.165, 0.001], ["C", 0.1653, 0.6659, 0.0137], ["C", 0.3349, 0.0012, 0.013], ["C", 0.169, 0.1663, 0.014], ["C", 0.3327, 0.4985, 0.0132], ["C", 0.4986, 0.8324, 0.0137], ["C", 0.502, 0.3329, 0.0131], ["C", 0.6661, 0.6642, 0.0133], ["C", 0.8339, 0.9975, 0.0132], ["C", 0.6681, 0.1663, 0.0135], ["C", 0.8343, 0.499, 0.0133], ["C", 0.0006, 0.8302, 0.0139], ["C", 0.0022, 0.3323, 0.0127], ["Si", 0.1661, 0.6665, 0.0544], ["Si", 0.3333, 0.0002, 0.0541], ["Si", 0.1675, 0.1668, 0.0544], ["Si", 0.333, 0.4994, 0.0542], ["Si", 0.4994, 0.8332, 0.0544], ["Si", 0.5002, 0.3331, 0.0543], ["Si", 0.6665, 0.666, 0.0545], ["Si", 0.8332, 0.9995, 0.0545], ["Si", 0.6667, 0.1666, 0.0545], ["Si", 0.8336, 0.5, 0.0544], ["Si", 0.0001, 0.8324, 0.0545], ["Si", 0.0009, 0.3334, 0.0542], ["C", 0.1667, 0.5, 0.068], ["C", 0.3333, 0.8333, 0.068], ["C", 0.1667, 1.0, 0.068], ["C", 0.3333, 0.3333, 0.068], ["C", 0.5, 0.6667, 0.068], ["C", 0.5, 0.1667, 0.068], ["C", 0.6667, 0.5, 0.068], ["C", 0.8333, 0.8333, 0.068], ["C", 0.6667, 1.0, 0.068], ["C", 0.8333, 0.3333, 0.068], ["C", 0.0, 0.6667, 0.068], ["C", 0.0, 0.1667, 0.068], ["Si", 0.1667, 0.5, 0.109], ["Si", 0.3333, 0.8333, 0.109], ["Si", 0.1667, 1.0, 0.109], ["Si", 0.3333, 0.3333, 0.109], ["Si", 0.5, 0.6667, 0.109], ["Si", 0.5, 0.1667, 0.109], ["Si", 0.6667, 0.5, 0.109], ["Si", 0.8333, 0.8333, 0.109], ["Si", 0.6667, 1.0, 0.109], ["Si", 0.8333, 0.3333, 0.109], ["Si", 0.0, 0.6667, 0.109], ["Si", 0.0, 0.1667, 0.109], ["C", 0.1667, 0.6667, 0.1226], ["C", 0.3333, 0.0, 0.1226], ["C", 0.1667, 0.1667, 0.1226], ["C", 0.3333, 0.5, 0.1226], ["C", 0.5, 0.8333, 0.1226], ["C", 0.5, 0.3333, 0.1226], ["C", 0.6667, 0.6667, 0.1226], ["C", 0.8333, 0.0, 0.1226], ["C", 0.6667, 0.1667, 0.1226], ["C", 0.8333, 0.5, 0.1226], ["C", 0.0, 0.8333, 0.1226], ["C", 0.0, 0.3333, 0.1226], ["Si", 0.1667, 0.6667, 0.1635], ["Si", 0.3333, 0.0, 0.1635], ["Si", 0.1667, 0.1667, 0.1635], ["Si", 0.3333, 0.5, 0.1635], ["Si", 0.5, 0.8333, 0.1635], ["Si", 0.5, 0.3333, 0.1635], ["Si", 0.6667, 0.6667, 0.1635], ["Si", 0.8333, 0.0, 0.1635], ["Si", 0.6667, 0.1667, 0.1635], ["Si", 0.8333, 0.5, 0.1635], ["Si", 0.0, 0.8333, 0.1635], ["Si", 0.0, 0.3333, 0.1635], ["C", 1.0, 0.5, 0.177], ["C", 0.1667, 0.8333, 0.177], ["C", 0.0, 0.0, 0.177], ["C", 0.1667, 0.3333, 0.177], ["C", 0.3333, 0.6667, 0.177], ["C", 0.3333, 0.1667, 0.177], ["C", 0.5, 0.5, 0.177], ["C", 0.6667, 0.8333, 0.177], ["C", 0.5, 1.0, 0.177], ["C", 0.6667, 0.3333, 0.177], ["C", 0.8333, 0.6667, 0.177], ["C", 0.8333, 0.1667, 0.177], ["Si", 1.0, 0.5, 0.218], ["Si", 0.1667, 0.8333, 0.218], ["Si", 0.0, 0.0, 0.218], ["Si", 0.1667, 0.3333, 0.218], ["Si", 0.3333, 0.6667, 0.218], ["Si", 0.3333, 0.1667, 0.218], ["Si", 0.5, 0.5, 0.218], ["Si", 0.6667, 0.8333, 0.218], ["Si", 0.5, 1.0, 0.218], ["Si", 0.6667, 0.3333, 0.218], ["Si", 0.8333, 0.6667, 0.218], ["Si", 0.8333, 0.1667, 0.218], ["C", 0.1667, 0.6667, 0.2316], ["C", 0.3333, 0.0, 0.2316], ["C", 0.1667, 0.1667, 0.2316], ["C", 0.3333, 0.5, 0.2316], ["C", 0.5, 0.8333, 0.2316], ["C", 0.5, 0.3333, 0.2316], ["C", 0.6667, 0.6667, 0.2316], ["C", 0.8333, 0.0, 0.2316], ["C", 0.6667, 0.1667, 0.2316], ["C", 0.8333, 0.5, 0.2316], ["C", 0.0, 0.8333, 0.2316], ["C", 0.0, 0.3333, 0.2316], ["H", 0.1667, 0.6667, 0.2548], ["H", 0.3333, 0.0, 0.2548], ["H", 0.1667, 0.1667, 0.2548], ["H", 0.3333, 0.5, 0.2548], ["H", 0.5, 0.8333, 0.2548], ["H", 0.5, 0.3333, 0.2548], ["H", 0.6667, 0.6667, 0.2548], ["H", 0.8333, 0.0, 0.2548], ["H", 0.6667, 0.1667, 0.2548], ["H", 0.8333, 0.5, 0.2548], ["H", 0.0, 0.8333, 0.2548], ["H", 0.0, 0.3333, 0.2548], ["In", 0.2674, 0.5633, 0.7639], ["O", 0.9432, 0.1224, 0.6773], ["Ti", 0.6821, 0.374, 0.818], ["Ti", 0.5928, 0.1849, 0.7063], ["O", 0.292, 0.0816, 0.7444], ["O", 0.7792, 0.2874, 0.6934], ["In", 0.555, 0.7946, 0.712], ["In", 0.1402, 0.5177, 0.8308], ["In", 0.9829, 0.802, 0.6566], ["O", 0.0733, 0.4309, 0.6808], ["O", 0.3909, 0.3485, 0.8547], ["O", 0.4111, 0.0045, 0.8927], ["O", 0.5167, 0.0122, 0.6268], ["O", 0.0915, 0.5037, 0.7346], ["O", 0.6554, 0.514, 0.6731], ["O", 0.0145, 0.9948, 0.966], ["Ti", 0.4522, 0.4889, 0.8844], ["O", 0.7896, 0.819, 0.6737], ["O", 0.9482, 0.8691, 0.7477], ["O", 0.4933, 0.4945, 0.9639], ["O", 0.1665, 0.8419, 0.63], ["O", 0.674, 0.3324, 0.6297], ["O", 0.1734, 0.337, 0.63], ["O", 0.6963, 0.7495, 0.7947], ["O", 0.7646, 0.3204, 0.7906], ["O", 0.456, 0.1097, 0.6786], ["Ti", 0.1146, 0.6553, 0.7084], ["O", 0.2687, 0.7458, 0.8473], ["In", 0.8418, 0.327, 0.9386], ["O", 0.3377, 0.685, 0.6284], ["O", 0.9913, 0.9926, 0.6298], ["In", 0.4956, 0.3131, 0.6554], ["O", 0.9728, 0.1433, 0.859], ["Ti", 0.9265, 0.4387, 0.7647], ["O", 0.8594, 0.5423, 0.7488], ["In", 0.55, 0.007, 0.9239], ["In", 0.4656, 0.655, 0.94], ["O", 0.6239, 0.6177, 0.9074], ["In", 0.8719, 0.3487, 0.653], ["O", 0.741, 0.178, 0.906], ["In", 0.0192, 0.6834, 0.9411], ["O", 0.8791, 0.7863, 0.8663], ["O", 0.5633, 0.3314, 0.7205], ["In", 0.3507, 0.2972, 0.7281], ["O", 0.5049, 0.0103, 0.9648], ["In", 0.99, 0.266, 0.7124], ["O", 0.9995, 0.4975, 0.9637], ["O", 0.4896, 0.9509, 0.7929], ["O", 0.3378, 0.1858, 0.9638], ["In", 0.8564, 0.7765, 0.8216], ["O", 0.3186, 0.664, 0.9653], ["O", 0.9558, 0.6442, 0.6898], ["In", 0.4854, 0.8108, 0.8259], ["In", 0.7862, 0.1787, 0.86], ["In", 0.0369, 0.0101, 0.8805], ["O", 0.3424, 0.4189, 0.7625], ["In", 0.7461, 0.5452, 0.7133], ["O", 0.3911, 0.7502, 0.7412], ["In", 0.8469, 0.9875, 0.9465], ["O", 0.1823, 0.1499, 0.9106], ["O", 0.8148, 0.5646, 0.8301], ["O", 0.0812, 0.5461, 0.7898], ["O", 0.8295, 0.1265, 0.8105], ["O", 0.6492, 0.663, 0.7304], ["In", 0.2706, 0.5227, 0.6592], ["In", 0.6775, 0.8103, 0.8819], ["In", 0.36, 0.9264, 0.755], ["O", 0.1137, 0.1656, 0.7266], ["O", 0.844, 0.5071, 0.9149], ["In", 0.3804, 0.4198, 0.8092], ["O", 0.9564, 0.4259, 0.8574], ["Ti", 0.7798, 0.9856, 0.6582], ["O", 0.8264, 0.1534, 0.6293], ["O", 0.5218, 0.8152, 0.91], ["O", 0.647, 0.9501, 0.8538], ["Ti", 0.1104, 0.9861, 0.7262], ["O", 0.7156, 0.9345, 0.7464], ["O", 0.628, 0.2512, 0.8505], ["O", 0.8351, 0.1614, 0.9646], ["O", 0.3222, 0.1687, 0.6293], ["O", 0.1762, 0.3201, 0.9632], ["O", 0.8545, 0.9605, 0.9048], ["O", 0.6673, 0.8302, 0.628], ["O", 0.2692, 0.7304, 0.6841], ["Ti", 0.2865, 0.2798, 0.937], ["O", 0.1557, 0.3318, 0.8162], ["Ti", 0.2497, 0.8604, 0.8745], ["O", 0.211, 0.9966, 0.86], ["In", 0.1466, 0.158, 0.6582], ["O", 0.1614, 0.8105, 0.7321], ["O", 0.5049, 0.6389, 0.8578], ["In", 0.3611, 0.8947, 0.6545], ["O", 0.3543, 0.6065, 0.8076], ["O", 0.174, 0.8392, 0.9645], ["O", 0.831, 0.6606, 0.9637], ["O", 0.5313, 0.3633, 0.8015], ["O", 0.4851, 0.6451, 0.6771], ["In", 0.6556, 0.4874, 0.9376], ["In", 0.9018, 0.5833, 0.8725], ["O", 0.5034, 0.5051, 0.628], ["Ti", 0.6367, 0.6579, 0.6544], ["O", 0.1148, 0.9724, 0.6857], ["In", 0.4274, 0.1922, 0.8737], ["O", 0.3233, 0.4658, 0.9121], ["O", 0.6757, 0.334, 0.9638], ["O", 0.0076, 0.5149, 0.6279], ["O", 0.6354, 0.9636, 0.6816], ["O", 0.0945, 0.7404, 0.8969], ["O", 0.8163, 0.6721, 0.6282], ["O", 0.8845, 0.2545, 0.7505], ["O", 0.4784, 0.3356, 0.9095], ["In", 0.7003, 0.0916, 0.7734], ["O", 0.5625, 0.0701, 0.7374], ["Ti", 0.7601, 0.8009, 0.757], ["Ti", 0.9996, 0.1437, 0.82], ["O", 0.013, 0.9856, 0.8128], ["O", 0.6582, 0.824, 0.965], ["O", 0.3253, 0.3218, 0.6818]]}, "definitions": "The barrier for holes is the channel's valence edge less the insulator's, and that for electrons is the insulator's conduction edge less the channel's. By our own rule, the glass's valence edge passes over one filled level for every 20 anions, which in oxides usually puts it 0.2 to 0.7 eV under the highest, and with nitrogen can put it further. Its conduction edge passes over up to as many empty levels that are spread over fewer than ten atoms.", "run_times": ["r²SCAN and HSE06 on the channel's crystal (8 atoms): 8 s on 16 vCPUs (Intel Xeon).", "melt, quench and vibrations of the glass with PET-MAD, 6 runs (114 atoms): 1,608 to 2,922 s each on 4 vCPUs (AMD EPYC, Intel Xeon).", "r²SCAN relaxation of the glass in the DFT code, 6 runs (114 atoms): 262 to 987 s each on 16 vCPUs (AMD EPYC, Intel Xeon).", "levels of the glass in the DFT code, once with HSE06 and twice with dielectric-dependent PBE0, 6 runs (114 atoms): 445 to 1,328 s each on 16 vCPUs (AMD EPYC, Intel Xeon).", "melt and quench of the insulator on the channel with PET-MAD, 10 runs (286 atoms): 1,519 to 1,803 s each on 16 vCPUs (AMD EPYC).", "r²SCAN relaxation of the stack in the DFT code, 10 runs (382 atoms): 221 to 742 s each on 16 vCPUs (AMD EPYC, Intel Xeon)."]}